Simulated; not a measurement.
{"formula": "La2Pd6As", "space_group": "R-3m", "property": "relaxed structure and formation energy", "method": {"name": "r²SCAN", "program": "dft", "known_error": "On alloys and other crystals with few anions or none in our tests, it missed measured formation enthalpies by 0.05 eV per atom and volumes by 1.5% on average. Its competing phases and elements may have used any of our builds. Put on one zero, their energies agreed within 0.13 meV per atom in nine of ten, but about one magnetic run in fifty ended in another state."}, "notes": ["A learned potential took the relaxation's first steps, and DFT finished it. No distortion of lower symmetry was looked for, except any that an order of spins or orbitals brings, so the crystal may be unstable against one.", "The hull is built from a list of measured and predicted phases of these elements, in the same method. Most of those were relaxed by a learned potential and then loosely by DFT, which in a few left the potential's cell as it was.", "In our tests the cohesive energies of 22 transition metals missed by 0.4 eV per atom on average, and a compound carries its elements' errors in proportion.", "The states at the Fermi level are averaged over about 0.1 eV.", "The formation energy is relative to double hcp La, fcc Pd (ferromagnetic in r²SCAN, unlike the real metal; the moments lower that metal by about 10 meV per Pd atom) and black As (not its usual form)."], "caution": "Some of these results are doubtful; see the notes after them.", "values": {"formation_energy_eV_per_atom": -0.853, "energy_above_hull_meV_per_atom": 26, "cohesive_energy_eV_per_atom": 4.78, "band_gap_eV": 0.0, "states_at_fermi_level_per_eV_per_atom": 0.58, "unenhanced_sommerfeld_coefficient_mJ_per_K2_per_mol_of_atoms": 1.37, "density_g_per_cm3": 9.57, "volume_Å3_per_atom": 19.1, "magnetic_order": "none", "dimensions_of_bonding": 3, "is_polar": false, "nearest_neighbours_Å": {"Pd–As": 2.52, "La–Pd": 2.97}, "neighbours": {"La": "12 Pd (6 at 2.97, 3 at 3.39 and 3 at 3.42 Å)", "Pd": "1 As at 2.52 Å, 6 Pd (2 at 2.77, 2 at 2.82 and 2 at 2.97 Å) and 4 La (2 at 2.97, 1 at 3.39 and 1 at 3.42 Å)", "As": "6 Pd at 2.52 Å"}, "lowest_mixture_of_other_formulas": [{"formula": "La2Pd8As", "space_group": "Amm2", "share_of_atoms": 0.489, "formation_energy_eV_per_atom": -0.758, "structure_is_by_analogy": true}, {"formula": "La4Pd12As", "space_group": "Im-3m", "share_of_atoms": 0.378, "formation_energy_eV_per_atom": -0.854, "structure_is_by_analogy": true}, {"formula": "LaPdAs", "space_group": "P6_3/mmc", "share_of_atoms": 0.133, "formation_energy_eV_per_atom": -1.398, "structure_is_from": "the Materials Project"}], "energy_above_that_mixture_meV_per_atom": 26}, "structure": {"cell": {"a": 5.786, "c": 17.79}, "sites": [["La", "6c", 0, 0, 0.268], ["Pd", "18h", 0.1622, 0.8378, 0.563], ["As", "3a", 0, 0, 0]], "relaxed_in": "r²SCAN", "before_relaxation": {"source": "a guess, made by putting other elements into another crystal's structure, and relaxing or resizing it with learned potentials", "space_group": "R-3m", "cell": {"a": 5.795, "c": 17.784}, "sites": [["La", "6c", 0, 0, 0.2683], ["Pd", "18h", 0.1628, 0.8372, 0.5632], ["As", "3a", 0, 0, 0]]}}, "notes_on_the_results": {"notes": ["Learned potentials relaxed some other structures of this formula and put them higher, and DFT didn't calculate them, so one may still be lower. The nearest is in space group C2/m, and is estimated to lie about 30 meV per atom higher.", "The relaxed crystal is itself among the listed phases, one built by analogy with a form of La₂Pd₆P.", "No lower state came from starting with parallel spins."]}, "run_times": {"relaxation_and_ground_state": ["The learned potential PET-MAD, first guess at the structure, which DFT may not use (9 atoms): 10 s on 4 vCPUs (Intel Xeon).", "r²SCAN single point, 5 runs (9 atoms): from 9 s (200 k-points, light settings) to 18 s (675 k-points) on 4 vCPUs (AMD EPYC), summing to 64 s.", "r²SCAN relaxation (9 atoms, 245 k-points, 4 steps): 6 s on 16 vCPUs (AMD EPYC).", "r²SCAN single point with band energies (9 atoms, 320 k-points, bands at 165 k-points): 10 s on 16 vCPUs (AMD EPYC).", "Together these used 9.2 vCPU-minutes."]}}